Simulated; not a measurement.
{"formula": "SrGa2Sb2O7", "space_group": "R32", "property": "effective masses", "method": {"name": "r²SCAN without spin–orbit coupling or phonons, as the bare bands' conductivity masses, averaged over each edge's carriers at 300 K", "program": "The DFT code and BoltzTraP2 26.3.1", "known_error": "In our tests against HSE06 with spin–orbit coupling, r²SCAN's mean masses were 8% off for the electrons of 12 semiconductors and 13% off for the holes of nine, which were mostly too light."}, "notes": ["A carrier's mass is the harmonic mean over directions.", "The distance to the next band is the least at one k-point, among the states within 0.1 eV of the edge.", "Values are capped at 50 mₑ. A heavier mass is only rough, and the interpolation's noise can make it far too light.", "Coordinates of k are in the reciprocal axes of the conventional cell.", "The remaining notes are on the crystal's structure and ground state.", "The gap in r²SCAN is typically 20 to 30% too narrow, by our tests."], "values": {"electron_mass_mₑ": 0.94, "electron_masses_by_direction_mₑ": {"in the ab plane": 0.63, "along c": "over 50"}, "electron_density_of_states_mass_mₑ": 3.5, "effective_density_of_conduction_states_at_300_K_per_cm3": 1.7e+20, "conduction_bottom_at": "near k = (0.34, 0.34, 0)", "distance_to_the_next_conduction_band_eV": 1.15, "hole_mass_mₑ": 2.3, "hole_masses_by_direction_mₑ": {"in the ab plane": 3.6, "along c": 1.3}, "hole_density_of_states_mass_mₑ": 2.6, "effective_density_of_valence_states_at_300_K_per_cm3": 1e+20, "valence_top_at": "Γ", "distance_to_the_next_valence_band_eV": 0.29}, "structure": {"cell": {"a": 5.422, "c": 23.914}, "sites": [["Sr", "3a", 0, 0, 0], ["Ga", "6c", 0, 0, 0.4249], ["Sb", "6c", 0, 0, 0.2232], ["O", "3b", 0, 0, 0.5], ["O", "18f", 0.0102, 0.6267, 0.9343]], "relaxed_in": "r²SCAN", "starting_structure": "a calculated one, made by putting other elements into a structure from the Materials Project or the Crystallography Open Database and relaxing it with the learned potential PET-OMat"}, "ground_state": {"method": "r²SCAN", "program": "dft", "energy_above_hull_meV_per_atom": 32, "magnetic_order": "none"}, "notes_on_the_results": {"notes": ["Electrons, whose edge lies at a point near k = (0.34, 0.34, 0): 0.63 mₑ in the ab plane and 120 along c, with a harmonic mean of 0.94. Their density-of-states mass, with all bands and valleys, is 3.55 mₑ. At the edge's own wavevector, the next band lies 1.47 eV higher. Among the states within 0.1 eV of the edge, that vertical distance falls to about 1.15 eV."]}, "run_times": {"this_property": ["r²SCAN single point with band energies, 2 runs (12 atoms, 49 k-points): 11 s (bands at 1 k-point) and 14 s (bands at 35 k-points) on 4 vCPUs (AMD EPYC).", "r²SCAN single point with band energies, 4 runs (12 atoms, 49 k-points): from 16 s (bands at 218 k-points) to 22 s (bands at 320 k-points) on 16 vCPUs (AMD EPYC), summing to 71 s.", "BoltzTraP2, band interpolation and Boltzmann transport (12 atoms, 3 bands, 468 irreducible k-points): 5 s on 4 vCPUs (AMD EPYC).", "Together these used 21 vCPU-minutes."]}}